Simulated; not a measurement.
{"formula": "BaSr2As4", "space_group": "Fdd2", "property": "relaxed structure and formation energy", "method": {"name": "r²SCAN+rVV10", "program": "dft", "known_error": "On compounds with a large volume per atom in our tests, it missed measured formation enthalpies by 0.06 eV per atom and volumes by 1.7% on average. Its competing phases and elements may have used any of our builds. Put on one zero, their energies agreed within 0.13 meV per atom in nine of ten, but about one magnetic run in fifty ended in another state."}, "notes": ["A learned potential took the relaxation's first steps, and DFT finished it. No distortion of lower symmetry was looked for, except any that an order of spins or orbitals brings, so the crystal may be unstable against one.", "The hull is built from a list of measured and predicted phases of these elements, in the same method. Most of those were relaxed by a learned potential and then loosely by DFT, which in a few left the potential's cell as it was.", "A label such as As1 counts that element's sites, in the structure's order.", "The formation energy is relative to bcc Ba, fcc Sr (ferromagnetic in r²SCAN+rVV10, unlike the real metal; the moments lower that metal by about 8 meV per Sr atom) and grey As.", "Our list of phases has no other structure of this formula, so none was compared."], "caution": "Some of these results are doubtful; see the notes after them.", "values": {"formation_energy_eV_per_atom": -1.168, "energy_above_hull_meV_per_atom": 12, "cohesive_energy_eV_per_atom": 3.79, "band_gap_eV": 0.82, "gap_is_direct": false, "least_direct_gap_eV": 0.97, "density_g_per_cm3": 4.87, "volume_Å3_per_atom": 29.81, "magnetic_order": "none", "dimensions_of_bonding": 3, "is_polar": true, "nearest_neighbours_Å": {"As–As": 2.45, "Sr–As": 3.16, "Ba–As": 3.27}, "neighbours": {"Ba": "8 As at 3.27 to 3.38 Å", "Sr": "8 As at 3.16 to 3.47 Å", "As1": "1 As at 2.45 Å, 4 Sr at 3.16 to 3.47 Å and 2 Ba at 3.27 and 3.34 Å", "As2": "2 As at 2.45 and 2.59 Å (118° apart), 4 Sr (2 at 3.24, 1 at 3.28 and 1 at 3.30 Å) and 2 Ba at 3.35 and 3.38 Å"}, "lowest_mixture_of_other_formulas": [{"formula": "Sr3As4", "space_group": "Fdd2", "share_of_atoms": 0.667, "formation_energy_eV_per_atom": -1.163, "structure_is_from": "the Materials Project"}, {"formula": "Ba3As4", "space_group": "Fdd2", "share_of_atoms": 0.333, "formation_energy_eV_per_atom": -1.213, "structure_is_by_analogy": true}], "energy_above_that_mixture_meV_per_atom": 12}, "structure": {"cell": {"a": 14.885, "b": 18.065, "c": 6.208}, "sites": [["Ba", "8a", 0, 0, 0], ["Sr", "16b", 0.0024, 0.166, 0.4804], ["As", "16b", 0.0819, 0.3278, 0.5015], ["As", "16b", 0.087, 0.4971, 1.0029]], "relaxed_in": "r²SCAN+rVV10", "before_relaxation": {"source": "a calculated one, made by putting other elements into a structure from the Materials Project or the Crystallography Open Database and relaxing it with the learned potential PET-OMat", "space_group": "Fdd2", "cell": {"a": 15.044, "b": 18.332, "c": 6.303}, "sites": [["Ba", "8a", 0, 0, 0], ["Sr", "16b", 0.0038, 0.1657, 0.4757], ["As", "16b", 0.0797, 0.3276, 0.4993], ["As", "16b", 0.0864, 0.4975, 0.9999]]}}, "notes_on_the_results": {"notes": ["Through its 8 As, Ba shares faces with 6 Sr, edges with 2 Ba and 4 Sr, and corners with 4 Ba and 4 Sr. Through its 8 As, Sr shares faces with 3 Ba and 4 Sr, edges with 2 Ba and 3 Sr, and corners with 2 Ba and 6 Sr.", "No moments survive from a start with parallel spins.", "The band gap is indirect, from a point near k = (0, 0, 0.42) to Γ. The least direct gap lies at Γ. Here k is in the reciprocal axes of the conventional cell.", "At its size, the gap in r²SCAN+rVV10 is typically 20 to 40% too narrow, by our tests, and can be under half the real one."]}, "run_times": {"relaxation_and_ground_state": ["The learned potential PET-MAD, first guess at the structure, which DFT may not use (14 atoms): 12 s on 4 vCPUs (AMD EPYC).", "r²SCAN+rVV10 single point, 2 runs (14 atoms): 27 s (24 k-points, spin-polarised) and 36 s (96 k-points) on 4 vCPUs (AMD EPYC).", "r²SCAN+rVV10 relaxation (14 atoms, 48 k-points, 6 steps): 27 s on 16 vCPUs (AMD EPYC).", "r²SCAN+rVV10 single point with band energies, 2 runs (14 atoms, 75 k-points): 17 s (bands at 29 k-points) and 32 s (bands at 89 k-points) on 16 vCPUs (AMD EPYC).", "Together these used 25 vCPU-minutes."]}}